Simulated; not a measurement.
{"formula": "LaNi2Ge2", "space_group": "I4/mmm", "property": "surface energy and work function", "of": {"face": "(0 0 1)", "terminations": ["La, with Ge at 1.35 Å beneath it as cut", "Ge, with 2 Ni at 1.13 Å beneath it as cut"]}, "method": {"name": "r²SCAN on a slab", "program": "dft", "known_error": "In our r²SCAN tests, work functions were 0.2 eV too low on average and up to 0.7 (37 faces of 16 crystals), and five elements' mean surface energies within 21% of measurement; compounds' are untested."}, "notes": ["The slab has no spin, so any moment that Ni would take up at the face is left out.", "The surface stress is rough: in our test on one face of a metal, it went from 0.8 to 1.9 N/m with the mesh and the thickness.", "The cut breaks 22.9 La–Ge (3.25 Å), 22.9 La–Ni (3.24 Å) and 5.7 Ge–Ge (2.70 Å) bonds per nm², for the two new faces together.", "The slab's two sides differ, so its energy and stress are their means, and any pair of numbers is in the order of the terminations.", "The slab is bare and stoichiometric. A learned potential (PET-OMat) chose its cut and starting positions, from which r²SCAN relaxed it, with its middle held. A reconstruction may have been missed, and no other thickness was tried."], "structure": {"cell": {"a": 4.18, "c": 9.919}, "sites": [["La", "2a", 0, 0, 0], ["Ni", "4d", 0, 0.5, 0.25], ["Ge", "4e", 0, 0, 0.3637]], "relaxed_in": "r²SCAN", "starting_structure": "a calculated one from the Materials Project", "slab": {"atoms": 15, "thickness_A": 14.9, "surface_cell": {"a": 4.18, "b": 4.18, "gamma": 90.0}}}, "values": {"mean_surface_energy_J_per_m2": 1.3, "work_function_eV": [2.28, 4.7], "mean_tensile_surface_stress_averaged_over_directions_N_per_m": 0.4, "outer_atoms_move_out_from_slab_middle_A": [{"La": -0.34}, {"Ge": -0.15}]}, "ground_state": {"method": "r²SCAN", "program": "dft", "energy_above_hull_meV_per_atom": 0, "magnetic_order": "none"}, "notes_on_the_results": {"notes": ["Another cut of this face gives 1.34 J/m²."]}, "run_times": {"this_property": ["The learned potential PET-OMat, first guess at the structure, which DFT may not use (5 atoms): 9 s on 4 vCPUs (Intel Xeon).", "The learned potential PET-OMat, screening and relaxations of candidate slabs, 3 runs (at most 112 atoms): from 46 s (1 face) to 3.3 min (12 faces) on 16 vCPUs, summing to 4.9 min.", "r²SCAN relaxation in a fixed cell, 5 runs (cell with vacuum): from 20 s (15 atoms, 81 k-points, 5 steps) to 1.8 min (40 atoms, 36 k-points, 8 steps) on 16 vCPUs (AMD EPYC), summing to 4.7 min.", "r²SCAN single point, 6 runs: from 29 s (10 atoms, 1,326 k-points) to 90 s (40 atoms, 78 k-points, cell with vacuum) on 16 vCPUs (AMD EPYC), summing to 5.4 min.", "r²SCAN single point, 4 runs: from 42 s (5 atoms, 2,366 k-points) to 72 s (5 atoms, 2,275 k-points) on 4 vCPUs (AMD EPYC), summing to 3.6 min.", "Together these used 4.2 vCPU-hours.", "These runs were for 5 cuts of its faces together."]}}